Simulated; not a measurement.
{"formula": "BaCaMgSbP", "space_group": "Cmc2_1", "property": "point defect", "of": {"defect": "O on P's site"}, "method": {"name": "r²SCAN+rVV10 supercell at one k-point, searched from several starting structures in PBEsol, corrected for its size, and set against HSE06's band edges", "program": "VASP 6.6.1, with our DFT code for the band edges and the permittivity, and pydefect 0.10.1 for the correction"}, "notes": ["Charges from +1 to −1 were calculated, in a supercell of 50 atoms whose images lie 11.8 Å apart. There, at one mean-value k-point, away from Γ, VASP relaxed eleven defect structures with PBEsol, and then, with r²SCAN+rVV10, the best at each charge that the defect held. A relaxation stops, often at its first step in the second functional, once it is predicted to gain under 4 meV more in the first or 8 meV in the second, and that gain is counted. One that runs out of steps may have up to 50 meV left. The size correction (after Kumagai and Oba) uses a static permittivity of 13.8 to 16.6 by axis.", "O₂ is taken as no richer than at 1000 K and 1 bar, and all else is at 0 K.", "Only the nearest neighbours are listed, so longer bonds may be left out.", "The remaining notes are on the crystal's structure and ground state.", "Without spin–orbit coupling, a narrow gap in r²SCAN+rVV10 of a compound of Sb, Te, Hg or Tl can be too wide as well as too narrow."], "caution": "Some of these results are doubtful; see the notes after them.", "structure": {"cell": {"a": 4.514, "b": 17.364, "c": 7.668}, "sites": [["Ba", "4a", 0, 0.2166, 0], ["Ca", "4a", 0, 0.0333, 0.3654], ["Mg", "4a", 0, 0.4073, 0.1951], ["Sb", "4a", 0, 0.4344, 0.5741], ["P", "4a", 0, 0.1574, 0.6087]], "relaxed_in": "r²SCAN+rVV10", "starting_structure": "a calculated one from the Open Quantum Materials Database"}, "values": {"host_band_gap_eV": 1.3, "stable_charges": [1, 0], "transition_levels": [{"charges": "+1/0", "above_valence_band_eV": 0.91, "below_conduction_band_eV": 0.39}], "formation_energy_with_fermi_level_at_valence_band_top_eV": {"+1": 1.48, "0": 2.39, "-1": 3.89}, "formation_energy_with_fermi_level_in_mid_gap_eV": 2.13, "growth_for_these_energies": {"favours_the_defect": "most", "chemical_potentials_from_elements_at_0_K_eV": {"O": -6.31, "P": -2.54}, "in_equilibrium_with": ["the phases into which the crystal would decompose, in its place", "solid BaCaMgP₂ from OQMD", "solid BaCaMgSb₂ (structure by analogy)", "solid Ba₂Mg₁₇ from the Materials Project", "solid Ba₅Sb₃ from the Materials Project", "solid CaMg₂P₂ (structure by analogy)", "solid Ba₂Ca₂Sb₂O from OQMD"]}, "unpaired_electrons": {"+1": 0, "0": 1}, "capture_of_a_carrier": {"charge_before": 0, "captures": "hole", "zero_phonon_line_eV": 0.91, "relaxation_energy_eV": 0.51, "mean_phonon_energy_meV": 26, "huang_rhys_factor": null, "classical_barrier_to_nonradiative_capture_eV": 0.08, "emission_peak_if_radiative_eV": null, "emission_width_at_300_K_eV": null}}, "ground_state": {"method": "r²SCAN+rVV10", "program": "our DFT code", "energy_above_hull_meV_per_atom": 21, "magnetic_order": "none"}, "notes_on_the_results": {"notes": ["Aligned by the mean electrostatic potential, HSE06's valence-band top lies 0.21 eV below r²SCAN+rVV10's, and its conduction-band bottom 0.09 eV above r²SCAN+rVV10's, whose gap is 1.00 eV with the supercell's settings. These values leave out spin–orbit coupling, which narrows the ground state's gap by 0.08 eV. Unless it is said below, a deep level stays put while those edges move, so its depth changes by that edge's shift.", "No negative state was found to be stable in the gap (though the crossing (0/−1) lies only 0.20 eV inside the conduction band).", "At a charge of +1, it has 2 Mg at 2.09 Å, 1 Ca at 2.35 Å and 1 Ba at 3.08 Å, where P had 2 Mg at 2.61 Å, 1 Ca at 2.85 Å and 3 Ba at 3.17 to 3.25 Å (of which 2 Ba are now 3.96 Å away), and lies 0.8 Å off the site. At a charge of 0, with one unpaired electron and 58% of the atoms' spin on one Mg, two Ba and one O, it has 1 Mg at 1.95 Å, 1 Ca at 2.26 Å and 2 Ba at 2.64 to 2.83 Å, where P had 2 Mg at 2.61 Å, 1 Ca at 2.85 Å and 3 Ba at 3.17 to 3.25 Å (of which 1 Ba is now 4.02 Å away and 1 Mg is now 3.72 Å away), and lies 0.9 Å off the site, and one Ca atom has moved 0.7 Å towards the defect's site.", "These energies put the crystal 21 meV per atom above its competing phases of other formulas, which is within the functional's error, so it is taken as level with them, which narrows the chemical potentials' range or fixes them.", "At a charge of 0 the defect can capture a hole from the valence-band top, which frees 0.91 eV. The atoms then move, by 9.3 amu^½ Å in mass-weighted distance, and give 0.51 eV to phonons, so the emission peaks at 0.40 eV. Of that relaxation, 0.10 eV is the correction for the cell's size, mostly for the ions' polarisation beyond it. The motion and its forces are only those within the cell. By the forces that set off that motion, the phonons' mean energy is 26 meV, and so the Huang–Rhys factor is 20. That makes the band 0.27 eV wide at half its height in the cold, and 0.40 eV at 300 K. The two states' parabolas cross 0.08 eV up, which is the classical barrier to capture without light. Any error in HSE06's gap passes into these energies. Stiff modes rule the phonons' mean energy, and far softer ones the atoms' motion, so that Huang–Rhys factor can't be trusted. By these energies so much of what the capture frees goes to phonons that it would hardly give light, so its peak and width are only for information. In our tests in GaN, this method's emission peaks were 0.15 to 0.9 eV too low."], "on_the_method": {"known_error": "Twenty donors' levels were 0.15 eV from measured ones on average, but the seven deeper than 0.1 eV were 0.4 off and the worst 1.4; formation energies were 0.5 eV off for Schottky and Frenkel pairs, nearly all in halides, and a like calculation of neutral oxygen vacancies was 0.8 eV off."}}, "run_times": {"this_property": ["Our DFT code, r²SCAN single point, 2 runs (10 atoms): 9 s (36 k-points) and 18 s (160 k-points) on 4 vCPUs (AMD EPYC).", "Our DFT code, r²SCAN single point with band energies, 2 runs (10 atoms, 36 k-points): 15 s (bands at 17 k-points) and 26 s (bands at 62 k-points) on 4 vCPUs (AMD EPYC).", "Our DFT code, HSE06 single point with band energies (10 atoms, 48 k-points, bands at 1 k-point): 1.9 min on 16 vCPUs (Intel Xeon).", "Our DFT code, r²SCAN single point with band energies (10 atoms, 80 k-points, bands at 4 k-points): 23 s on 4 vCPUs (Intel Xeon).", "Our DFT code, r²SCAN DFPT Γ-point phonons, permittivity and Born charges with their ground state (10 atoms, 80 k-points, 270-point k-mesh for the density and further k-points of its own for the field's response): 2.5 min on 16 vCPUs (Intel Xeon).", "pydefect, finite-size charge corrections, 12 runs: 1 to 3 s each on 4 vCPUs (AMD EPYC), summing to 26 s.", "Its runs, timed or not, include those on the perfect crystal, and any on an element, but not those behind its hull of competing phases."]}}